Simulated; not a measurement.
{"material": "amorphous Zr₀.₇La₀.₃O₁.₈₅ on 4H-SiC", "family": "amorphous insulators on GaN and silicon carbide", "design": {"channel": "4H-SiC", "host": "Zr", "guest": "La", "share": 0.3, "nitrogen": 0}, "what": "band alignment of amorphous Zr₀.₇La₀.₃O₁.₈₅ on 4H-SiC(0001)", "method": "The line-up is the mean of 10 stacks in r²SCAN, and the insulator's edges are the median of 6 vibrating cells in dielectric-dependent PBE0. All were quenched with the learned potential PET-MAD. The channel's edges are HSE06's, with spin–orbit coupling. The code is our DFT code, but for the channel's lattice and spin–orbit shift and the permittivity, which are VASP's. The interfaces are abrupt, with no interlayer. A stack has a gap if r²SCAN gives it over 0.3 eV at its one k-point. The others are averaged in, and the barriers are unsound if they are the majority. The optical permittivity is from r²SCAN in VASP.", "check_against_measurements": {"summary": "Barriers for holes were compared with 18 photoemission values from three groups, mostly of simple oxides on GaN. A change of insulator within one group's values was 0.63 eV off, against 1.03 eV for predicting no change, but among the metal oxides alone it was hardly better than predicting no change. Barriers for electrons failed the same check (1.6 eV off, no better than no change), and oxynitrides, the interface's own dipole and the other properties are unchecked.", "properties": {"barrier for holes": {"bar": "missed, with an error in a change of 0.63 eV, where 0.5 was allowed and predicting no change gives 1.03", "least_change_taken_as_resolved": "0.65 eV"}}, "failed": {"barrier for electrons": "an error in a change of 1.63 eV, against a bar of 0.50 and 1.60 for predicting no change"}}, "known_limit": "Against 12 measured cases on GaN and SiC, ten of this method's conduction edges were within about 0.8 eV, as often high as low. MgO's was about 3 eV too low, and that of an oxide of Al and Ti 1.5 eV too high. So a change in the barrier for electrons between insulators was no better than predicting none.", "caveats": ["By our own rule, a cell is partly crystallised if its cations' strongest Bragg peak is over half a perfect crystal's. Glassy ones have 0.15 to 0.4 of it, and some lie between.", "The hybrid's gaps of these glasses can miss those of real films by about 2 eV either way. Silica's is 9.9 eV against a measured 8.9 (Afanas'ev and Stesmans, 2000), and MgO's barriers on GaN are 2.3 eV for holes and 0.1 for electrons, against a measured 1.2 and 2.8 (Supardan and colleagues, 2019)."], "percent_of_stacks_with_a_gap": 100.0, "channel_gap_ev": 3.137, "values": {"electron_barrier_ev": 0.182, "hole_barrier_ev": 2.41, "insulator_gap_ev": 5.729, "density_g_cm3": 5.411, "optical_permittivity": 4.27}, "standard_errors_of_sampling": {"electron_barrier_ev": 0.08, "hole_barrier_ev": 0.088, "insulator_gap_ev": 0.12, "density_g_cm3": 0.083, "optical_permittivity": 0.081}, "partly_crystallised_but_counted_with_the_rest": {"stacks": "0 of 10", "cells_of_the_glass": "0 of 6"}, "definitions": "The barrier for holes is the channel's valence edge less the insulator's, and that for electrons is the insulator's conduction edge less the channel's. By our own rule, the glass's valence edge passes over one filled level for every 20 anions, which in oxides usually puts it 0.2 to 0.7 eV under the highest, and with nitrogen can put it further. Its conduction edge passes over up to as many empty levels that are spread over fewer than ten atoms.", "run_times": ["r²SCAN and HSE06 on the channel's crystal in our DFT code (8 atoms): 8 s on 16 vCPUs (Intel Xeon).", "melt, quench and vibrations of the glass with PET-MAD, 6 runs (97 atoms): 1,274 to 2,112 s each on 4 vCPUs (AMD EPYC, Intel Xeon).", "r²SCAN relaxation of the glass in our DFT code, 6 runs (97 atoms): 145 to 419 s each on 16 vCPUs (AMD EPYC).", "levels of the glass in our DFT code, once with HSE06 and twice with dielectric-dependent PBE0, 6 runs (97 atoms): 240 to 477 s each on 16 vCPUs (AMD EPYC, Intel Xeon).", "melt and quench of the insulator on the channel with PET-MAD, 10 runs (274 atoms): 1,024 to 1,807 s each on 16 vCPUs (AMD EPYC).", "r²SCAN relaxation of the stack in our DFT code, 10 runs (370 atoms): 224 to 749 s each on 16 vCPUs (AMD EPYC, Intel Xeon)."]}